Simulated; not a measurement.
{"formula": "Mn12O7F17", "space_group": "P1", "property": "electric field gradients and quadrupole couplings", "method": {"name": "r²SCAN+U (U = 1.7 eV on Mn)", "program": "dft", "known_error": "In our tests on 74 crystals, none a known magnet or with a U, 83 quadrupole couplings lay typically 10% from the measured ones, but small ones can be far off, and in four salts with nearly degenerate d orbitals Fe's Mössbauer splittings were mostly 1.6 to 3 times too large."}, "notes": ["The gradients are for atoms at rest. Vzz is the tensor's principal value of largest size. A coupling is the size of eQVzz/h, for the isotope's tabulated quadrupole moment Q (Stone, IAEA, INDC(NDS)-0833, 2021). A site's number counts its element's sites in the structure's order.", "The gradients are those of the magnetic state, whose order, uneven filling of the orbitals or slight distortion can give a site a gradient or an asymmetry that the structure's symmetry forbids. Where it makes a site's atoms differ, the largest is given. An NQR line leaves out the hyperfine field of that order, which would split it.", "The remaining notes are on the crystal's structure and ground state.", "In our tests on five chlorides and bromides, the gap in r²SCAN with a U was up to 1.5 eV too narrow. We have tested no fluoride, whose gap may be several eV too narrow.", "r²SCAN+U can choose the wrong magnetic order, or give one to a crystal that really has none."], "caution": "Some of these results are doubtful; see the notes after them.", "values": {"sites": {"Mn1": {"Vzz_1e21_V_per_m2": -1.84, "asymmetry": 0.39, "Vzz_axis": "towards a neighbouring O", "isotope": "55Mn", "quadrupole_coupling_size_MHz": 14.7, "highest_NQR_line_MHz": 4.27}, "Mn2": {"Vzz_1e21_V_per_m2": -1.55, "asymmetry": 0.68, "Vzz_axis": "at 19° to its shortest bond (to O)", "isotope": "55Mn", "quadrupole_coupling_size_MHz": 12.4, "highest_NQR_line_MHz": 3.45}, "Mn3": {"Vzz_1e21_V_per_m2": -2.27, "asymmetry": 0.19, "Vzz_axis": "at 71° to its shortest bond (to O)", "isotope": "55Mn", "quadrupole_coupling_size_MHz": 18.1, "highest_NQR_line_MHz": 5.39}, "Mn4": {"Vzz_1e21_V_per_m2": -2.37, "asymmetry": 1.0, "isotope": "55Mn", "quadrupole_coupling_size_MHz": 18.9, "highest_NQR_line_MHz": 5.0}, "Mn5": {"Vzz_1e21_V_per_m2": -3.59, "asymmetry": 0.88, "Vzz_axis": "at 41° to its shortest bond (to F)", "isotope": "55Mn", "quadrupole_coupling_size_MHz": 28.6, "highest_NQR_line_MHz": 7.73}, "Mn6": {"Vzz_1e21_V_per_m2": -3.64, "asymmetry": 0.96, "Vzz_axis": "at 42° to its shortest bond (to F)", "isotope": "55Mn", "quadrupole_coupling_size_MHz": 29.0, "highest_NQR_line_MHz": 7.73}, "Mn7": {"Vzz_1e21_V_per_m2": -1.48, "asymmetry": 0.58, "Vzz_axis": "at 18° to its shortest bond (to O)", "isotope": "55Mn", "quadrupole_coupling_size_MHz": 11.8, "highest_NQR_line_MHz": 3.36}, "Mn8": {"Vzz_1e21_V_per_m2": 1.59, "asymmetry": 1.0, "isotope": "55Mn", "quadrupole_coupling_size_MHz": 12.7, "highest_NQR_line_MHz": 3.36}, "Mn9": {"Vzz_1e21_V_per_m2": -3.42, "asymmetry": 0.03, "Vzz_axis": "towards a neighbouring O", "isotope": "55Mn", "quadrupole_coupling_size_MHz": 27.3, "highest_NQR_line_MHz": 8.18}, "Mn10": {"Vzz_1e21_V_per_m2": -3.61, "asymmetry": 0.95, "Vzz_axis": "at 46° to its shortest bond (to F)", "isotope": "55Mn", "quadrupole_coupling_size_MHz": 28.8, "highest_NQR_line_MHz": 7.68}, "Mn11": {"Vzz_1e21_V_per_m2": 3.02, "asymmetry": 0.47, "Vzz_axis": "at 37° to its shortest bond (to O)", "isotope": "55Mn", "quadrupole_coupling_size_MHz": 24.1, "highest_NQR_line_MHz": 6.96}, "Mn12": {"Vzz_1e21_V_per_m2": -3.73, "asymmetry": 0.94, "Vzz_axis": "at 42° to its shortest bond (to F)", "isotope": "55Mn", "quadrupole_coupling_size_MHz": 29.7, "highest_NQR_line_MHz": 7.94}, "O1": {"Vzz_1e21_V_per_m2": -9.53, "asymmetry": 0.25, "isotope": "17O", "quadrupole_coupling_size_MHz": 5.9, "highest_NQR_line_MHz": 1.75}, "O2": {"Vzz_1e21_V_per_m2": -8.76, "asymmetry": 0.5, "isotope": "17O", "quadrupole_coupling_size_MHz": 5.43, "highest_NQR_line_MHz": 1.56}, "O3": {"Vzz_1e21_V_per_m2": -9.18, "asymmetry": 0.57, "isotope": "17O", "quadrupole_coupling_size_MHz": 5.68, "highest_NQR_line_MHz": 1.61}, "O4": {"Vzz_1e21_V_per_m2": -9.82, "asymmetry": 0.23, "isotope": "17O", "quadrupole_coupling_size_MHz": 6.08, "highest_NQR_line_MHz": 1.81}, "O5": {"Vzz_1e21_V_per_m2": -8.96, "asymmetry": 0.46, "isotope": "17O", "quadrupole_coupling_size_MHz": 5.55, "highest_NQR_line_MHz": 1.6}, "O6": {"Vzz_1e21_V_per_m2": -8.87, "asymmetry": 0.48, "isotope": "17O", "quadrupole_coupling_size_MHz": 5.49, "highest_NQR_line_MHz": 1.58}, "O7": {"Vzz_1e21_V_per_m2": -8.55, "asymmetry": 0.56, "isotope": "17O", "quadrupole_coupling_size_MHz": 5.29, "highest_NQR_line_MHz": 1.51}, "F1": {"Vzz_1e21_V_per_m2": 7.61, "asymmetry": 0.95}, "F2": {"Vzz_1e21_V_per_m2": 6.86, "asymmetry": 0.89}, "F3": {"Vzz_1e21_V_per_m2": 7.05, "asymmetry": 0.8}, "F4": {"Vzz_1e21_V_per_m2": -5.61, "asymmetry": 0.87}, "F5": {"Vzz_1e21_V_per_m2": 5.71, "asymmetry": 0.84}, "F6": {"Vzz_1e21_V_per_m2": -7.75, "asymmetry": 0.66}, "F7": {"Vzz_1e21_V_per_m2": -7.33, "asymmetry": 0.55}, "F8": {"Vzz_1e21_V_per_m2": -7.64, "asymmetry": 0.64}, "F9": {"Vzz_1e21_V_per_m2": -7.0, "asymmetry": 0.44}, "F10": {"Vzz_1e21_V_per_m2": 6.87, "asymmetry": 0.91}, "F11": {"Vzz_1e21_V_per_m2": -7.82, "asymmetry": 0.98}, "F12": {"Vzz_1e21_V_per_m2": 6.53, "asymmetry": 0.98}, "F13": {"Vzz_1e21_V_per_m2": -6.1, "asymmetry": 0.61}, "F14": {"Vzz_1e21_V_per_m2": -5.91, "asymmetry": 0.87}, "F15": {"Vzz_1e21_V_per_m2": -8.06, "asymmetry": 0.71}, "F16": {"Vzz_1e21_V_per_m2": -7.48, "asymmetry": 0.59}, "F17": {"Vzz_1e21_V_per_m2": -7.56, "asymmetry": 0.65}}}, "structure": {"cell": {"a": 4.737, "b": 5.645, "c": 15.68, "alpha": 89.37, "beta": 89.47, "gamma": 84.47}, "sites": [["Mn", "1a", 0, 0, 0], ["Mn", "1a", 0.0083, 0.0064, 0.6654], ["Mn", "1a", 0.0205, 0.0142, 0.3274], ["Mn", "1a", 0.4704, 0.8363, 0.1587], ["Mn", "1a", 0.4914, 0.8413, 0.8196], ["Mn", "1a", 0.5034, 0.8493, 0.4838], ["Mn", "1a", 0.5091, 0.5069, 0.6623], ["Mn", "1a", 0.5036, 0.517, 0.3268], ["Mn", "1a", 0.5071, 0.5047, -0.0001], ["Mn", "1a", 0.9961, 0.3423, 0.8436], ["Mn", "1a", 0.993, 0.3087, 0.1765], ["Mn", "1a", 1.0007, 0.3478, 0.5072], ["O", "1a", 0.2163, 0.0575, 0.2244], ["O", "1a", 0.2797, 0.7701, 0.71], ["O", "1a", 0.281, 0.7744, 0.376], ["O", "1a", 0.2811, 0.7733, 0.0481], ["O", "1a", 0.7838, 0.2739, 0.6178], ["O", "1a", 0.7752, 0.2793, 0.2784], ["O", "1a", 0.7771, 0.2667, 0.9532], ["F", "1a", 0.2347, 0.2778, 0.0696], ["F", "1a", 0.2485, 0.0552, 0.5636], ["F", "1a", 0.247, 0.0513, 0.901], ["F", "1a", 0.2666, 0.2666, 0.7315], ["F", "1a", 0.276, 0.2786, 0.3969], ["F", "1a", 0.2763, 0.5468, 0.221], ["F", "1a", 0.3061, 0.5487, 0.8887], ["F", "1a", 0.3177, 0.5495, 0.552], ["F", "1a", 0.7312, 0.7737, 0.2643], ["F", "1a", 0.7427, 0.5506, 0.7643], ["F", "1a", 0.7356, 0.5331, 0.1111], ["F", "1a", 0.7507, 0.5576, 0.4281], ["F", "1a", 0.7594, 0.7595, 0.9345], ["F", "1a", 0.7677, 0.7727, 0.5973], ["F", "1a", 0.7826, 0.0344, 0.1058], ["F", "1a", 0.8153, 0.043, 0.7774], ["F", "1a", 0.8218, 0.0517, 0.4375]], "relaxed_in": "r²SCAN+U (U = 1.7 eV on Mn)", "starting_structure": "a calculated one from the Materials Project"}, "ground_state": {"method": "r²SCAN+U", "program": "dft", "energy_above_hull_meV_per_atom": 52, "magnetic_order": "antiferromagnetic"}, "notes_on_the_results": {"notes": ["By Löwdin's projections, Mn10's d orbitals hold 5.17 electrons, and dxy + dx²−y² − (dxz + dyz)/2 − dz² is 0.00, with z along the axis of Vzz; Mn12's d orbitals hold 5.17 electrons, and dxy + dx²−y² − (dxz + dyz)/2 − dz² is 0.00, with z along the axis of Vzz; Mn6's d orbitals hold 5.17 electrons, and dxy + dx²−y² − (dxz + dyz)/2 − dz² is −0.01, with z along the axis of Vzz. These counts move charge from anions to cations, so they compare only between sites with like neighbours, and to about 0.03 electron. A positive imbalance makes Vzz more positive, but uneven p orbitals, which aren't counted, often outweigh it.", "Where the asymmetry is near 1, Vzz's sign and axis say little.", "The remaining notes are on the crystal's structure and ground state.", "The electrons with a U may settle in several states, and this is the lowest that a search found in this cell."]}, "run_times": {"this_property": ["r²SCAN+U single point with electric field gradients (72 atoms, 48 k-points, spin-polarised): 9.6 min on 16 vCPUs (Intel Xeon).", "r²SCAN+U single point (72 atoms, 48 k-points, spin-polarised): 14 min on 16 vCPUs (Intel Xeon).", "Together these used 6.4 vCPU-hours."]}}